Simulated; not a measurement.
{"formula": "Rb2BaMgCl6", "space_group": "P2_1/c", "property": "orbital make-up of the electronic states", "method": {"name": "r²SCAN+rVV10, with Löwdin's projections of the states", "program": "our DFT code", "known_error": "In our tests on 61 crystals, our DFT code and VASP agreed within 0.05 eV on a centre and 1 point on a share nine times in ten, but another choice of orbitals often changes a share by 10 to 60% of itself, and typically moves a centre by 0.1 eV, or by 0.3 for an early metal's d and 0.7 for a metal's p."}, "notes": ["Our DFT code projects the states on free atoms' orbitals, made orthogonal by Löwdin's method, and our own script averages over energy, so counts and shares are approximate.", "A shell's centre is the mean energy of the middle 80% of its filled states, over all its element's atoms, and its marks are the means around their 10% and 90% points. Its count includes its share of the bonds, so a formally empty shell has one too.", "Energies are from the valence-band top, and states are counted down to −17 eV. A shell may have gaps between its marks, so its centre is a mean and needn't be a level. Weight in a distant band can pull a mark far out, and the centre too.", "The shares of the highest filled and the lowest empty state are means over any states that are degenerate with them. Those within 0.3 eV can differ, since a flatter band nearby can outweigh that state.", "The empty d shell of Ba is projected on for the shares, and not for the counts.", "The d shell of Ba is wide enough to take in part of the neighbours' states, so its weight in the filled states can be too high.", "These states are calculated without spin–orbit coupling, which would split Ba 5p and Rb 4p.", "The remaining notes are on the crystal's structure and ground state.", "The gap of a halide in r²SCAN+rVV10 is typically 25 to 35% too narrow, by our tests."], "caution": "Some of these results are doubtful; see the notes after them.", "structure": {"cell": {"a": 7.388, "b": 7.705, "c": 12.908, "beta": 124.26}, "sites": [["Rb", "4e", 0.2737, 0.0648, 0.7528], ["Ba", "2a", 0, 0, 0], ["Mg", "2d", 0.5, 0, 0.5], ["Cl", "4e", 0.187, 0.0214, 0.2748], ["Cl", "4e", 0.2663, 0.6787, 0.0441], ["Cl", "4e", 0.3739, 0.2245, 0.0475]], "relaxed_in": "r²SCAN+rVV10", "starting_structure": "a calculated one from the Alexandria database"}, "values": {"filled_shells": {"Rb 4p": {"electrons_per_atom": 6.0, "centre_eV": -8.3, "lower_mark_eV": -8.4, "upper_mark_eV": -8.2}, "Ba 5p": {"electrons_per_atom": 6.0, "centre_eV": -10.23, "lower_mark_eV": -11.0, "upper_mark_eV": -9.9}, "Cl 3p": {"electrons_per_atom": 5.8, "centre_eV": -0.83, "lower_mark_eV": -1.9, "upper_mark_eV": -0.1}}, "shares_within_0.3_eV_of_the_valence_band_top_percent": {"Cl 3p": 98, "Ba 5d": 1, "the rest": 1}, "shares_within_0.3_eV_of_the_conduction_band_bottom_percent": {"Cl 3p": 2, "Ba 5d": 1, "the rest": 97}, "shares_of_the_highest_filled_state_percent": {"Cl 3p": 98, "the rest": 2}, "shares_of_the_lowest_empty_state_percent": {"the rest": 100}}, "ground_state": {"method": "r²SCAN+rVV10", "program": "our DFT code", "energy_above_hull_meV_per_atom": 60, "magnetic_order": "none"}, "notes_on_the_results": {"notes": ["The highest energy at which Rb 4p holds most of the states is −8.23 eV, and the next band begins 5.40 eV above that. The highest energy at which Ba 5p holds most of the states is −10.18 eV, and the next band begins 1.80 eV above that.", "The rest of the states lies in shells that aren't named, such as most elements' outer s, or in no orbital, as between the atoms. At the conduction-band bottom it is so large that the named shells are a poor description. Most metals' empty p shells aren't projected on, so their neighbours' counts and shares take in part of that weight."]}, "run_times": {"this_property": ["Our DFT code, r²SCAN+rVV10 single point with density of states, 2 runs (20 atoms, 48 k-points, 384-point k-mesh for the density of states): 76 s to 2.0 min each on 16 vCPUs (Intel Xeon).", "Of these, the runs added for the analysis of the shells (methods run: r²SCAN+rVV10) used 31 vCPU-minutes.", "Of these, the runs added for the analysis of the band edges (methods run: r²SCAN+rVV10) used 20 vCPU-minutes.", "A calculation may also rest on runs that weren't added for it."]}}